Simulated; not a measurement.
{"formula": "MgB2", "space_group": "P6/mmm", "property": "the optical frequencies, with the atoms that move in each", "method": {"name": "lattice dynamics at Γ, starting from the crystal as relaxed in LAK", "program": "VASP 6.6.1", "run_in": "LAK", "as_run": ["VASP calculated the vibrations at Γ from displacements in LAK, for the relaxed crystal."], "in_general": "The harmonic frequencies at the zone centre of the primitive cell are calculated in the ground state's own method and magnetic order, for a metal or an insulator. They leave out the longitudinal shift, anharmonicity and the rest of the zone, so they can't show that a crystal is stable. Against 15 or more crystals' measurements, r²SCAN's and HSE06's highest frequency was typically 2 or 3% off, more if soft. Our DFT code gives the force constants, or VASP the forces on displaced atoms, from which our own scripts take them. The scripts impose the crystal's symmetry and the acoustic sum rule, and find the modes."}, "notes": ["VASP calculated the vibrations at Γ from displacements in LAK, for the relaxed crystal."], "structure": {"cell": {"a": 3.068, "c": 3.482}, "sites": [["Mg", "1a", 0, 0, 0], ["B", "2d", "1/3", "2/3", 0.5]], "relaxed_in": "LAK", "starting_structure": "a measured one from the Crystallography Open Database"}, "values": {"lowest_optical_vibration_at_Γ_in_cm⁻¹": 353, "highest_vibration_at_Γ_without_the_longitudinal_shift_in_cm⁻¹": 720}, "notes_on_the_results": {"notes": ["Optical vibrations at Γ in cm⁻¹, each with the element that has the largest share of its kinetic energy: 353 (×2, 53% B), 414 (53% B), 543 (×2, 100% B), 720 (100% B).", "Each element's frequency in cm⁻¹, if one of its atoms moved in every primitive cell, all in step, with the other atoms held, as a root mean square over sites and directions: Mg 257 and B 471. That leaves out the forces between an atom and its own copies, the nearest 3.1 Å away, so an atom that moved alone could be far faster. The root mean square of all the frequencies at Γ, with the three acoustic ones as zero, is 412 cm⁻¹."]}, "run_times": {"this_calculation": ["VASP, LAK forces in one displaced cell for Γ phonons, 4 runs (3 atoms, 8,379 k-points): 22 to 83 s each on 16 vCPUs, summing to 3.3 min."]}}